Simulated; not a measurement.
{"formula": "MnNi2Rh5", "space_group": "I4/mmm", "property": "magnetic moments under pressure", "method": {"name": "r²SCAN, from cells of slightly less and more volume with the shape and atoms relaxed, at 0 K", "program": "dft", "known_error": "In our tests of r²SCAN on three strongly magnetic metals, the net moment's fall with pressure was within 12% of the measured one in two of them, but three times too small in YFe₂, and in 29 crystals whose d ln m/d ln V was 1 or more, another meta-GGA found no magnetic order in half, and typically differed by a factor of two in the rest."}, "notes": ["The remaining notes are on the crystal's structure and ground state.", "r²SCAN can give a metal moments that are too large, or that the real one lacks, and can choose the wrong order."], "structure": {"cell": {"a": 3.774, "c": 14.626}, "sites": [["Mn", "2a", 0, 0, 0], ["Ni", "4e", 0, 0, 0.2491], ["Rh", "2b", 0, 0, 0.5], ["Rh", "8g", 0, 0.5, 0.1307]], "relaxed_in": "r²SCAN", "starting_structure": "a calculated one from the Alexandria database"}, "values": {"log_moment_slope_with_log_volume": 1.39, "hydrostatic_bulk_modulus_GPa": 224}, "ground_state": {"method": "r²SCAN", "program": "dft", "energy_above_hull_meV_per_atom": 33, "magnetic_order": "ferrimagnetic"}, "notes_on_the_results": {"notes": ["With 2% less and more volume (steps of 0.02 in ln V), and the shape and atoms relaxed, in the same magnetic order, the pressure changes by +4.70 and −4.25 GPa, which is a bulk modulus of 224 GPa. Each 1% of volume changes a by 0.32% and c by 0.36%.", "The integral of the spin density's size, which is 0.95 μB per atom, changes by −2.85% when squeezed and by +2.72% when stretched, so d ln m/d ln V is 1.39. The net moment changes by +0.060 and −0.057 μB per formula unit."]}, "run_times": {"this_property": ["r²SCAN relaxation in a fixed cell, 7 runs (8 atoms, 972 k-points, spin-polarised): from 7 s (1 step) to 27 s (3 steps) on 16 vCPUs, summing to 1.8 min."]}}